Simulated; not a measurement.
{"step": "Ta(NH)F5* → TaF5* + NH*", "face": "ε-TaN(10-11)", "about": "Part of a network of reactions for the thermal atomic layer deposition of TaN on itself. The slab was cut from the crystal at rev-vdW-DF2's lattice (a = 5.210, c = 2.913 Å), and is 9.2 Å thick, with its lowest 58% of atoms held and N outermost. In rev-vdW-DF2 it had the lowest surface energy of 12 endings with the film's own formula, of 4 low-index faces that aren't polar, each in its smallest cell. In rev-vdW-DF2's tests of this slab with Cl, CO and an adatom, a finer k-mesh than the energies' moved an energy of adsorption by up to 0.02 eV (0.7%), a wider cell (where the site was the same) by 0.006 eV (0.3%), and more held layers by 0.03 eV (1.1%), where the percentages are of those energies' mean size. Vibrations are taken on a rigid slab, so by the reduced mass the stretch of a bond to one of its N, other than H's, can be a quarter or more too low. The film is taken to be this form of the crystal, though it may grow in another, or be amorphous.", "method": "Plane-wave PAW DFT in our DFT code. rev-vdW-DF2 made the structures and vibrations, from starts that learned potentials proposed, and r²SCAN+rVV10, optB88-vdW and RPBE are single points on those structures. optB88-vdW is close kin to rev-vdW-DF2, so their agreement shows little, and RPBE has no dispersion, so it binds large fragments too weakly. A star marks what is adsorbed. Each fragment is alone in its cell on a clean face, where a film that grows is crowded and rough. Energies are electronic, with no zero-point energy unless they say so. The slab is Ta48N48, with its lowest 56 atoms held, in a cell of 1.12 nm² by 25 Å, with a dipole correction. Its k-mesh is 2×2 shifted for structures and 3×3 shifted for energies, which are extrapolated from a Gaussian smearing of 0.2 eV. Each energy had a search for lower electronic states. rev-vdW-DF2's also tested for a magnet, and the other methods have spin only where it found one. Wavenumbers are with the slab held still, so by the reduced mass the stretch of a bond to one of its atoms is too low, by up to about half where that atom is much the lighter. Reactants and products are each at their lowest found, and apart, from runs that aren't among those timed here. For a metal complex that any cycle doses, a whole silane, H2, O2, O3 and N2O, that is only among the forms in which it lands from the gas. Atoms count as bonded within 1.22 times the sum of their covalent radii plus 0.1 Å, and hollows of different stacking aren't told apart.", "search": "The learned potential PET-MAD began 18 scans and 40 guesses with the bonds half made, and refined the lowest, which it also tried at 24 other places. Another learned potential climbed from 32 copies of the lowest tops. A second search began from a low pose of Ta(NH)F5* that DFT had relaxed, and DFT also tried pulling that apart. DFT tried 3 of the lowest paths, and a lower one may exist. Moves between sites and conformers are taken to be faster than the step. One calculator jumped between all these structures, which is the likely cause of any warning on its trajectory's energy.", "known_errors": ["Against 15 barriers of small molecules on Ru, Rh, Ir and NiAl, derived from measurements (three are those of functionals that match molecular beams, one of them RPBE), the mean absolute error was 0.41 eV (46% of the mean size) in rev-vdW-DF2, 0.50 (55%) in r²SCAN+rVV10, 0.35 (39%) in optB88-vdW and 0.16 (18%) in RPBE. On average rev-vdW-DF2 put the 7 from the gas 0.56 eV (77%) too low, the 5 splittings on the surface 0.29 eV (31%) too low and the 3 recombinations 0.28 eV (22%) too high. In rev-vdW-DF2, 29 differences between them of over 0.2 eV (0.87 on average) were 58% off, and 86% had the right sign. So rev-vdW-DF2 missed our pass mark (0.2 eV and 25%, with differences under 50% off and 85% right in sign). RPBE met it. Trends between faces are barely tested. No measured case had a halogen, a precursor or a large ligand, or was on Mo or a silicide.", "In all 26 whole reactions that were checked against tabulated enthalpies (of metal halides, carbonyls and RuO₄), all four methods put the way from the gaseous precursor to the film too far uphill, by a mean 1.6 to 1.9 eV a molecule (47% to 57% of the mean size). Their spread doesn't show this error, and how it's shared among the steps is unknown.", "A random 162 steps were searched again on PET-MAD alone, about three times as hard and from another seed. In rev-vdW-DF2 its top was over 0.1 eV lower (about 14% of a typical barrier) in 24, and that much higher in 11. Only 10 of the lower ones were converged saddles that lead to the products, and those were at most 0.5 eV lower.", "As a test of the program alone, VASP made r²SCAN+rVV10 single points on the same structures for 1099 steps of smaller fragments without spin. Its barriers differed from our DFT code's by a mean 0.004 eV (0.6% of their mean size), and by at most 0.03."], "outcome": "The top is a saddle that was converged on DFT's forces, with a negative curvature along its mode. DFT relaxations from its two sides gave the structures before and after it. Those could stop at 0.05 eV/Å, so either may be a shelf and no true minimum.", "top_above_the_reactants_eV": {"rev-vdW-DF2": 0.67, "r²SCAN+rVV10": 0.73, "optB88-vdW": 0.67, "RPBE": 0.67, "range": "0.06 eV, 9% of their mean size (0.06 eV without RPBE)"}, "reaction_energy_eV": {"rev-vdW-DF2": -0.58, "r²SCAN+rVV10": -0.48, "optB88-vdW": -0.61, "RPBE": -0.86, "range": "0.38 eV, 60% of their mean size (0.13 eV without RPBE)", "signs": "agree"}, "rates": {"about": "By transition-state theory, at kT/h over the highest in free energy of the top and the two sides, with no tunnelling, diffusion or count of equivalent paths. Where two fragments meet, a constant is per site, and is to be multiplied by both coverages. The adsorbate's atoms vibrate harmonically on a rigid slab, with imaginary modes and those under 50 cm⁻¹ raised to that, which understates the entropy of what is loosely bound.", "°C": [200, 300, 400], "forward": {"rev-vdW-DF2_zero_point_change_to_the_top_eV": -0.05, "rev-vdW-DF2_prefactor_over_the_top_at_300_°C_per_s": "7.3e+12", "log10_rate_constant_per_s": {"rev-vdW-DF2": [6.2, 7.4, 8.3], "r²SCAN+rVV10": [5.6, 6.9, 7.8], "optB88-vdW": [6.2, 7.4, 8.3], "RPBE": [6.2, 7.4, 8.3], "range": [0.6, 0.5, 0.5], "range_without_RPBE": [0.6, 0.5, 0.5]}}, "backward": {"rev-vdW-DF2_zero_point_change_to_the_top_eV": 0.0, "rev-vdW-DF2_prefactor_over_the_top_at_300_°C_per_s": "2.8e+12", "log10_rate_constant_per_s": {"rev-vdW-DF2": [-0.8, 1.5, 3.1], "r²SCAN+rVV10": [-0.5, 1.8, 3.4], "optB88-vdW": [-1.2, 1.2, 2.8], "RPBE": [-3.9, -1.0, 1.0], "range": [3.4, 2.8, 2.4], "range_without_RPBE": [0.7, 0.6, 0.6]}}}, "in_rev-vdW-DF2": {"apart": {"Ta(NH)F5*": "Ta to 4 Ta; F to 2 Ta; F to 1 Ta (×2); N to 2 Ta", "TaF5*": "Ta to 1 N and 4 Ta; F to 1 Ta (×3)", "NH*": "N to 3 Ta"}, "along_the_path": {"before": {"eV_against_the_top_on_the_structures_mesh": -0.09, "parting_Ta1–N7_Å": 2.27, "bonded": "Ta to 2 N and 3 Ta; F to 1 Ta; F to 2 Ta; N to 2 Ta"}, "top": {"eV_against_the_top_on_the_structures_mesh": 0.0, "parting_Ta1–N7_Å": 2.58, "bonded": "Ta to 2 N and 3 Ta; F to 1 Ta; F to 2 Ta; N to 2 Ta"}, "after": {"eV_against_the_top_on_the_structures_mesh": -0.43, "parting_Ta1–N7_Å": 3.51, "bonded": "Ta to 2 N and 3 Ta; F to 1 Ta (×2); N to 3 Ta"}}, "at_the_top": {"bonds_to_the_slab_Å": {"Ta1–N(s)": [2.16, 2.38], "Ta1–Ta(s)": [3.08, 3.38, 3.45], "F2–Ta(s)": [2.02], "F3–Ta(s)": [2.13, 2.42], "N7–Ta(s)": [2.04, 2.09]}, "own_bonds_Å": {"Ta1–F2": 2.26, "Ta1–F3": 2.2, "Ta1–F4": 1.88, "Ta1–F5": 1.91, "Ta1–F6": 1.89, "Ta1–N7": 2.58, "N7–H8": 1.03}, "bader_charge_e": -1.42, "bader_charges_e": {"Ta1": 2.93, "F2": -0.7, "F3": -0.75, "F4": -0.6, "F5": -0.65, "F6": -0.64, "N7": -1.44, "H8": 0.42}, "work_function_eV": {"clean": 4.28, "with_it": 5.16}, "d_band_centre_of_the_bonded_atoms_when_clean_eV": 0.9, "largest_move_of_a_slab_atom_Å": 0.16, "wavenumbers_cm-1": "159i 68 99 104 107 141 171 213 226 249 300 313 325 335 404 460 480 489 547 599 621 647 812 3350", "structure_Å": "Ta1 0.00 0.00 1.47; F2 2.16 0.66 1.44; F3 1.48 -1.45 0.73; F4 0.77 -0.82 2.98; F5 -1.56 -0.30 2.54; F6 0.04 1.82 1.99; N7 -2.09 1.18 0.51; H8 -2.49 0.87 1.40; Ta(s) -1.47 0.22 -1.23; Ta(s) 0.53 -2.46 -0.89; N(s) 0.57 0.80 -0.70; Ta(s) 2.79 0.24 -0.43; N(s) -0.96 -1.39 0.13; Ta(s) -2.66 2.86 -0.50"}}, "run_times": ["a search for a fragment's poses with the learned potential PET-MAD (104 atoms): 806 s on 16 vCPUs (Intel Xeon).", "a search for a step's saddles with the learned potential PET-MAD, 2 runs (104 atoms): 1,105 to 1,240 s each on 16 vCPUs (Intel Xeon).", "rev-vdW-DF2 search for a saddle and its ends in our DFT code, with the learned potential PET-MAD choosing the steps, 4 runs (104 atoms): 939 to 8,459 s each on 16 vCPUs (AMD EPYC, Intel Xeon).", "rev-vdW-DF2 relaxation of a slab in our DFT code (96 atoms): 72 s on 16 vCPUs (AMD EPYC).", "rev-vdW-DF2 single point on a slab in our DFT code, with a search for lower electronic states, 3 runs (96 to 104 atoms): 51 to 1,028 s each on 16 vCPUs (Intel Xeon).", "r²SCAN+rVV10 single point on a slab in our DFT code, with a search for lower electronic states, 2 runs (96 to 104 atoms): 207 to 514 s each on 16 vCPUs (AMD EPYC, Intel Xeon).", "optB88-vdW single point on a slab in our DFT code, with a search for lower electronic states, 2 runs (96 to 104 atoms): 78 to 200 s each on 16 vCPUs (AMD EPYC, Intel Xeon).", "RPBE single point on a slab in our DFT code, with a search for lower electronic states, 2 runs (96 to 104 atoms): 153 to 177 s each on 16 vCPUs (Intel Xeon).", "searches for saddles and their ends with a learned potential, and not DFT (104 atoms): 29 s on one shared H100.", "rev-vdW-DF2 force constants of an adsorbate by finite differences in our DFT code, 2 runs (104 atoms): 1,138 to 2,449 s each on 16 vCPUs (Intel Xeon)."]}